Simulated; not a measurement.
{"material": "HfO2 with Sn on 6.25% of the cation sites and uncompensated vacancies on 1.56% of the O sites, stress-free", "wanted": "its permittivity, stiffness and piezoelectric constants", "series": ["HfO2 with 2 Sn on cation sites and n uncompensated anion vacancies, in a cell of 32 formula units, stress-free: the number n changes", "Fluorite oxides with 2 Sn on cation sites and 1 uncompensated anion vacancy, in a cell of 32 formula units, stress-free: the host changes", "HfO2 with 2 X on cation sites and 1 uncompensated anion vacancy, in a cell of 32 formula units, stress-free: the element X changes", "HfO2 with n Sn on cation sites and 1 uncompensated anion vacancy, in a cell of 32 formula units, stress-free: the number n changes"], "method": "Plane-wave PAW DFT in our DFT code, at 0 K, in a neutral periodic cell of 32 formula units, Hf30Sn2O63, with a smooth cutoff centred at 570 eV (510 in HSE06). Structures were searched with the learned potential PET-MAD, and relaxed on the forces of r²SCAN+rVV10. The cations are in one fixed quasi-random arrangement. Vacancies and guest anions are on the lowest sites that a search of each stress-free phase found. The search for the tetragonal phase leans against forms in which Hf and Zr lose their eighth bond, so such a form can lie lower. The cell's edges are relaxed and its angles held, but for the monoclinic one. Values in r²SCAN, PBEsol, LDA and HSE06 are each relaxed again in that functional, on its own lattice. Gaps are between the last filled and the first empty level on four k-points that include Γ, after a search for lower electronic states. Optical permittivities and Born charges are by perturbation theory, on k-points that our DFT code refines. The ions' harmonic response, the stiffness and the Berry phases are by finite differences on the k-point (¼, ¼, ¼), and in HSE06 on those four points.", "definitions": "Permittivities are relative and at fixed strain, stiffnesses are at fixed field, and piezoelectric constants are the proper ones. All are those of one domain, with no part from moving walls, hopping defects or a change of phase. Axes 1, 2 and 3 are x, y and z, which lie along or near each cell's a, b and c. In the polar phase a is the long axis, and c points along the polarisation as counted from the fluorite structure. The tetragonal phase has a cell like the fluorite's, and its fourfold axis is that of its largest shift, which is usually a. d33f is along c, with the plane across it clamped. A mean is a third of the trace. The effective polar frequency is that at which one vibration with all the Born charges' strength would give the ions' part of the permittivity. The shifts are means along axis 3, for a field or a strain along it, and linearity is tested only there. Coordinations are Hoppe's effective ones.", "known_errors": ["Mean errors of r²SCAN+rVV10 against measurements at room temperature, with marks that were set beforehand: monoclinic and polar fluorites' static permittivity, 17% on 4 values (mark 25%); bulk yttria-stabilised zirconia's static permittivity, 21% on 4 values (mark 20%) and 44% on 1 change with doping, which misses; doped tetragonal and cubic films' static permittivity, 41% on 6 values (mark 25%), which misses; yttria-stabilised zirconia's optical permittivity, 9% on 1 value (mark 10%).", "For HfO2 and its alloys alone, the sizes were off by these amounts: static permittivity −31 to +145% (8 values).", "For ZrO2 and its alloys alone, the sizes were off by these amounts: static permittivity −11 to +27% (6 values); optical permittivity +9% (1 value).", "Laboratories differ by up to about half on these permittivities. Stiffnesses, piezoelectric constants, strained films and uncompensated vacancies weren't checked against measurements.", "Against denser k-meshes, in one or two doped cells, the semilocal permittivities, stiffnesses and e33 moved by 0.2% at most, and the shears' e by under 2%, but the one k-point splits tetragonal HfO2's two equal principal values by up to 6%.", "In 16 polar cells VASP, along our DFT code's patterns of shifts, differed on average by 2.9% in the ions' part of ε33, 3.7% in e33 and 0.6% in C33.", "In 3 doped hafnias, the standard deviation between two or three quasi-random arrangements was 0 to 2% in the monoclinic phase's mean static permittivity, 1 to 5% in the polar one's, 18 to 39% in the tetragonal one's and 7 to 43% in e33.", "In 5 doped zirconias, the standard deviation between two or three quasi-random arrangements was 0 to 1% in the monoclinic phase's mean static permittivity, 1 to 10% in the polar one's, 2 to 7% in the tetragonal one's and 3 to 32% in e33."], "doubts": ["Some of these results are doubtful; see the notes after them."], "phases": {"polar orthorhombic (Pca2₁)": {"mean_static_permittivity": {"r²SCAN+rVV10": 21.4, "r²SCAN": 22.2, "PBEsol": 22.8, "LDA": 21.6, "HSE06": 21.5}, "static_permittivity_11_22_33": {"r²SCAN+rVV10": [19.1, 22.7, 22.5], "r²SCAN": [19.5, 23.7, 23.4], "PBEsol": [20.4, 24.6, 23.6], "LDA": [19.4, 23.3, 22.1], "HSE06": [18.9, 22.8, 22.9]}, "mean_optical_permittivity": {"r²SCAN+rVV10": 4.82, "r²SCAN": 4.8, "PBEsol": 5.25, "LDA": 5.27, "HSE06": 4.5}, "e33_C_per_m2": {"r²SCAN+rVV10": -1.38, "r²SCAN": -1.3, "PBEsol": -1.31, "LDA": -1.43, "HSE06": -1.36}, "e31_C_per_m2": {"r²SCAN+rVV10": -1.87, "r²SCAN": -2.23, "PBEsol": -1.8, "LDA": -1.47, "HSE06": -2.35}, "e32_C_per_m2": {"r²SCAN+rVV10": -1.61, "r²SCAN": -1.63, "PBEsol": -1.54, "LDA": -1.5, "HSE06": -1.6}, "e15_C_per_m2": {"r²SCAN+rVV10": -0.3, "r²SCAN": -0.37, "PBEsol": -0.28, "LDA": -0.2, "HSE06": -0.41}, "e24_C_per_m2": {"r²SCAN+rVV10": 0.59, "r²SCAN": 0.57, "PBEsol": 0.63, "LDA": 0.67, "HSE06": 0.48}, "d33_pm_per_V": {"r²SCAN+rVV10": -1.9, "r²SCAN": -1.4, "PBEsol": -1.8, "LDA": -2.3, "HSE06": -1.7}, "d31_pm_per_V": {"r²SCAN+rVV10": -3.7, "r²SCAN": -5.5, "PBEsol": -3.7, "LDA": -2.2, "HSE06": -6.3}, "d32_pm_per_V": {"r²SCAN+rVV10": -2.2, "r²SCAN": -2.0, "PBEsol": -2.2, "LDA": -2.2, "HSE06": -1.7}, "d15_pm_per_V": {"r²SCAN+rVV10": -3.3, "r²SCAN": -4.6, "PBEsol": -3.4, "LDA": -2.2, "HSE06": -5.3}, "d24_pm_per_V": {"r²SCAN+rVV10": 6.3, "r²SCAN": 6.2, "PBEsol": 7.4, "LDA": 7.4, "HSE06": 5.1}, "d33f_pm_per_V": {"r²SCAN+rVV10": -3.56, "r²SCAN": -3.35, "PBEsol": -3.54, "LDA": -3.73, "HSE06": -3.5}, "C11_C22_C33_GPa": {"r²SCAN+rVV10": [372, 390, 388], "r²SCAN": [340, 387, 387], "PBEsol": [355, 370, 368], "LDA": [396, 388, 383], "HSE06": [324, 392, 388]}, "C23_C13_C12_GPa": {"r²SCAN+rVV10": [125, 103, 137], "r²SCAN": [123, 91, 124], "PBEsol": [120, 102, 133], "LDA": [129, 119, 153], "HSE06": [121, 82, 118]}, "C44_C55_C66_GPa": {"r²SCAN+rVV10": [93, 90, 128], "r²SCAN": [91, 82, 123], "PBEsol": [86, 83, 120], "LDA": [91, 93, 130], "HSE06": [92, 78, 121]}, "Hill_bulk_and_shear_moduli_GPa": {"r²SCAN+rVV10": [208, 113], "r²SCAN": [198, 109], "PBEsol": [200, 105], "LDA": [218, 112], "HSE06": [192, 108]}, "gap_eV": {"r²SCAN+rVV10": 3.05, "r²SCAN": 3.06, "PBEsol": 2.56, "LDA": 2.56, "HSE06": 3.76}, "lattice_constants_A": {"r²SCAN+rVV10": [5.243, 5.008, 5.054], "r²SCAN": [5.261, 5.022, 5.07], "PBEsol": [5.241, 5.01, 5.055], "LDA": [5.193, 4.969, 5.009], "HSE06": [5.262, 5.026, 5.072]}, "what_explains_them_in_r²SCAN+rVV10": {"volume_per_cation_site_A3": 33.18, "density_g_per_cm3": 10.322, "by_element": {"Sn": {"coordination": 6.0, "bond_A": 2.202, "bader_charge_e": 2.03, "mean_born_charge_e": 4.01, "shift_against_O_pm_per_MV_per_cm": 0.73, "shift_against_O_pm_per_percent_of_strain": -1.75}, "Hf": {"coordination": 6.7, "bond_A": 2.128, "bader_charge_e": 2.73, "mean_born_charge_e": 5.21, "shift_against_O_pm_per_MV_per_cm": 0.72, "shift_against_O_pm_per_percent_of_strain": -1.0}, "O": {"coordination": 3.4, "bond_A": 2.129, "bader_charge_e": -1.36, "mean_born_charge_e": -2.61}}, "largest_shear_stress_that_the_held_shape_leaves_GPa": 0.6, "anions'_mean_polar_shift_A": 0.278, "vacancies'_and_guest_anions'_sites": [{"what": "anion vacancy", "bonded_sites": ["Hf", "Hf", "Sn"], "nearest_dopant_A": 2.0}], "effective_polar_frequency_per_cm": 306, "ions'_part_of_the_permittivity_33": {"linear": 17.8, "between fields of ±1 MV/cm": 17.8}, "with_the_ions_clamped": {"e33_C_per_m2": 0.63, "C33_GPa": 442}, "ions'_part_of_e33_C_per_m2": {"linear": -2.01, "between strains of ±0.5%": -2.01}}}, "tetragonal (P4₂/nmc)": {"mean_static_permittivity": {"r²SCAN+rVV10": 35.9, "r²SCAN": 41.9, "PBEsol": 37.2, "LDA": 34.2, "HSE06": 38.7}, "static_permittivity's_principal_values": {"r²SCAN+rVV10": [18.9, 42.0, 46.8], "r²SCAN": [18.9, 47.5, 59.3], "PBEsol": [20.6, 43.6, 47.4], "LDA": [20.5, 38.5, 43.7], "HSE06": [18.9, 43.1, 54.1]}, "mean_optical_permittivity": {"r²SCAN+rVV10": 4.8, "r²SCAN": 4.77, "PBEsol": 5.23, "LDA": 5.26, "HSE06": 4.49}, "Hill_bulk_and_shear_moduli_GPa": {"r²SCAN+rVV10": [205, 59]}, "gap_eV": {"r²SCAN+rVV10": 3.34, "r²SCAN": 3.38, "PBEsol": 2.75, "LDA": 2.72, "HSE06": 4.08}, "lattice_constants_A": {"r²SCAN+rVV10": [5.189, 5.06, 5.064], "r²SCAN": [5.215, 5.072, 5.076], "PBEsol": [5.179, 5.061, 5.067], "LDA": [5.12, 5.019, 5.025], "HSE06": [5.207, 5.073, 5.077]}, "share_of_Hf_and_Zr_with_eight_bonds_of_those_that_vacancies_allow": {"r²SCAN+rVV10": 0.5, "r²SCAN": 0.5, "PBEsol": 0.5, "LDA": 0.57, "HSE06": 0.5}, "what_explains_them_in_r²SCAN+rVV10": {"volume_per_cation_site_A3": 33.24, "density_g_per_cm3": 10.305, "by_element": {"Sn": {"coordination": 4.7, "bond_A": 2.097, "bader_charge_e": 2.02, "mean_born_charge_e": 3.79, "shift_against_O_pm_per_MV_per_cm": 1.3}, "Hf": {"coordination": 6.5, "bond_A": 2.129, "bader_charge_e": 2.73, "mean_born_charge_e": 5.24, "shift_against_O_pm_per_MV_per_cm": 1.82}, "O": {"coordination": 3.3, "bond_A": 2.128, "bader_charge_e": -1.37, "mean_born_charge_e": -2.62}}, "largest_shear_stress_that_the_held_shape_leaves_GPa": 1.4, "anions'_mean_tetragonal_shift_along_a_b_c_A": [0.3, 0.0, 0.04], "vacancies'_and_guest_anions'_sites": [{"what": "anion vacancy", "bonded_sites": ["Hf", "Hf", "Hf", "Sn"], "nearest_dopant_A": 2.1}], "effective_polar_frequency_per_cm": 223, "ions'_part_of_the_permittivity_33": {"linear": 41.1, "between fields of ±1 MV/cm": 42.7}}}, "monoclinic (P2₁/c)": {"mean_static_permittivity": {"r²SCAN+rVV10": 18.5, "r²SCAN": 18.5, "PBEsol": 19.0, "LDA": 18.2, "HSE06": 17.7}, "static_permittivity's_principal_values": {"r²SCAN+rVV10": [14.9, 19.4, 21.2], "r²SCAN": [15.2, 19.4, 20.9], "PBEsol": [15.6, 19.8, 21.7], "LDA": [14.9, 19.0, 20.9], "HSE06": [14.9, 18.2, 20.0]}, "mean_optical_permittivity": {"r²SCAN+rVV10": 4.69, "r²SCAN": 4.65, "PBEsol": 5.09, "LDA": 5.12, "HSE06": 4.36}, "Hill_bulk_and_shear_moduli_GPa": {"r²SCAN+rVV10": [173, 91]}, "gap_eV": {"r²SCAN+rVV10": 3.06, "r²SCAN": 3.01, "PBEsol": 2.51, "LDA": 2.52, "HSE06": 3.64}, "lattice_constants_A": {"r²SCAN+rVV10": [5.264, 5.078, 5.183], "r²SCAN": [5.304, 5.105, 5.177], "PBEsol": [5.276, 5.088, 5.181], "LDA": [5.218, 5.038, 5.145], "HSE06": [5.312, 5.118, 5.173]}, "what_explains_them_in_r²SCAN+rVV10": {"angles_deg": [90.0, 90.0, 98.8], "volume_per_cation_site_A3": 34.23, "density_g_per_cm3": 10.007, "by_element": {"Sn": {"coordination": 5.4, "bond_A": 2.164, "bader_charge_e": 2.04, "mean_born_charge_e": 3.96, "shift_against_O_pm_per_MV_per_cm": 3.59}, "Hf": {"coordination": 6.7, "bond_A": 2.123, "bader_charge_e": 2.72, "mean_born_charge_e": 5.15, "shift_against_O_pm_per_MV_per_cm": 0.54}, "O": {"coordination": 3.4, "bond_A": 2.125, "bader_charge_e": -1.36, "mean_born_charge_e": -2.58}}, "largest_shear_stress_that_the_held_shape_leaves_GPa": 0.3, "vacancies'_and_guest_anions'_sites": [{"what": "anion vacancy", "bonded_sites": ["Hf", "Hf", "Sn"], "nearest_dopant_A": 2.1}], "effective_polar_frequency_per_cm": 331, "ions'_part_of_the_permittivity_33": {"linear": 14.8, "between fields of ±1 MV/cm": 17.1}}}}, "changes": {"from": "HfO2 with Sn on 6.25% of the cation sites, stress-free", "the polar phase's mean static permittivity": {"r²SCAN+rVV10": 0.5, "r²SCAN": 0.5, "PBEsol": 0.6, "LDA": 0.6, "HSE06": 0.4, "methods_agree_on_the_sign": "yes"}, "the polar phase's e33, in C/m²": {"r²SCAN+rVV10": 0.22, "r²SCAN": 0.32, "PBEsol": 0.22, "LDA": 0.16, "HSE06": 0.4, "methods_agree_on_the_sign": "yes"}, "the polar phase's d33 with its plane clamped, in pm/V": {"r²SCAN+rVV10": 0.45, "r²SCAN": 0.73, "PBEsol": 0.47, "LDA": 0.26, "HSE06": 0.95, "methods_agree_on_the_sign": "yes"}, "the tetragonal phase's mean static permittivity": {"r²SCAN+rVV10": -58.0, "r²SCAN": 10.5, "PBEsol": -52.4, "LDA": -31.8, "HSE06": 8.8, "methods_agree_on_the_sign": "no", "note": "In at least one method the other case's tetragonal cell is far from its pure phase."}, "the monoclinic phase's mean static permittivity": {"r²SCAN+rVV10": 1.3, "r²SCAN": 0.9, "PBEsol": 0.9, "LDA": 0.9, "HSE06": 0.6, "methods_agree_on_the_sign": "yes"}}, "r²SCAN+rVV10_structure_of_the_polar_phase": {"cell_A": [[10.486, 0.0, 0.0], [0.0, 10.017, 0.0], [0.0, 0.0, 10.108]], "fractional_positions": {"Sn": "0.9935 0.0190 0.9997; 0.7676 0.4931 0.7449", "Hf": "0.9813 0.9890 0.5018; 0.0142 0.7620 0.7556; 0.0164 0.7582 0.2484; 0.9815 0.4862 0.9989; 0.9845 0.4952 0.4996; 0.0160 0.2606 0.7447; 0.0110 0.2606 0.2613; 0.7657 0.9896 0.7513; 0.7670 0.9889 0.2482; 0.7390 0.7599 0.0016; 0.7321 0.7603 0.5004; 0.7656 0.4912 0.2504; 0.7295 0.2581 0.9991; 0.7317 0.2561 0.4997; 0.4842 0.9881 0.0003; 0.4820 0.9894 0.5006; 0.5163 0.7568 0.7504; 0.5166 0.7569 0.2503; 0.4864 0.4919 0.0006; 0.4826 0.4913 0.4991; 0.5158 0.2573 0.7494; 0.5156 0.2568 0.2507; 0.2651 0.9872 0.7529; 0.2655 0.9870 0.2522; 0.2346 0.7556 0.0010; 0.2310 0.7581 0.5017; 0.2654 0.4929 0.7481; 0.2644 0.4884 0.2474; 0.2437 0.2578 0.9913; 0.2341 0.2562 0.4984", "O": "0.8687 0.8586 0.8770; 0.8804 0.8523 0.6266; 0.8666 0.8533 0.3767; 0.8839 0.8521 0.1267; 0.9325 0.5882 0.8205; 0.8150 0.5896 0.5650; 0.9338 0.5864 0.3184; 0.8157 0.5854 0.0697; 0.8638 0.3530 0.8734; 0.8821 0.3570 0.6235; 0.8662 0.3530 0.3757; 0.8855 0.3473 0.1243; 0.9321 0.0911 0.8033; 0.8124 0.0863 0.5652; 0.9332 0.0871 0.3182; 0.8051 0.0889 0.0681; 0.6171 0.8918 0.8764; 0.6304 0.8956 0.6257; 0.6158 0.8940 0.3751; 0.6338 0.8925 0.1255; 0.6843 0.6591 0.8179; 0.5644 0.6605 0.5681; 0.6834 0.6588 0.3195; 0.5674 0.6593 0.0697; 0.6126 0.3920 0.8760; 0.6340 0.3953 0.6278; 0.6157 0.3937 0.3765; 0.6337 0.3935 0.1266; 0.6804 0.1580 0.8186; 0.5635 0.1614 0.5677; 0.6829 0.1595 0.3182; 0.5596 0.1602 0.0689; 0.3683 0.8521 0.8763; 0.3809 0.8538 0.6269; 0.3664 0.8516 0.3766; 0.3876 0.8545 0.1256; 0.4327 0.5886 0.8195; 0.3159 0.5893 0.5696; 0.4322 0.5858 0.3166; 0.3148 0.5841 0.0690; 0.3668 0.3553 0.8724; 0.3832 0.3540 0.6232; 0.3644 0.3535 0.3728; 0.3851 0.3530 0.1225; 0.4303 0.0897 0.8219; 0.3138 0.0873 0.5692; 0.4324 0.0880 0.3199; 0.3064 0.0853 0.0679; 0.1197 0.8930 0.8794; 0.1296 0.8961 0.6282; 0.1155 0.8935 0.3787; 0.1451 0.8756 0.1354; 0.1815 0.6593 0.8191; 0.0647 0.6611 0.5730; 0.1828 0.6543 0.3252; 0.0689 0.6477 0.0733; 0.1171 0.3931 0.8746; 0.1343 0.3947 0.6229; 0.1154 0.3947 0.3745; 0.1319 0.3671 0.1228; 0.1819 0.1595 0.8174; 0.0631 0.1635 0.5622; 0.1801 0.1579 0.3152"}}, "notes_on_the_results": {"doubts": ["In every method the tetragonal cell has distorted with the cell's own period, and only 50 to 57% of the Hf and Zr that could have eight bonds keep them. That can halve its permittivity."]}, "run_times": ["one phase's search with PET-MAD, and its r²SCAN+rVV10 relaxations in our DFT code, 3 runs (96 atoms): 221 to 1,006 s each on 4 vCPUs (AMD EPYC).", "one phase's search with PET-MAD, and its r²SCAN+rVV10 relaxations in our DFT code, 3 runs (96 atoms): 183 to 696 s each on 8 vCPUs (AMD EPYC).", "r²SCAN+rVV10 single points in our DFT code with a vacancy on each distinct site, and relaxations with steps from PET-MAD, 3 runs (95 atoms): 1,209 to 1,788 s each on 8 vCPUs (AMD EPYC).", "r²SCAN+rVV10 relaxations and responses to fields and strains, for 3 phases, in our DFT code (95 atoms): 3,300 s on 16 vCPUs (AMD EPYC).", "the phases relaxed again in r²SCAN, in our DFT code, with steps from PET-MAD (95 atoms): 222 s on 8 vCPUs (AMD EPYC).", "r²SCAN relaxations and responses to fields and strains, for 3 phases, in our DFT code (95 atoms): 1,552 s on 16 vCPUs (AMD EPYC).", "the phases relaxed again in PBEsol, in our DFT code, with steps from PET-MAD (95 atoms): 139 s on 8 vCPUs (AMD EPYC).", "PBEsol relaxations and responses to fields and strains, for 3 phases, in our DFT code (95 atoms): 1,406 s on 16 vCPUs (AMD EPYC).", "the phases relaxed again in LDA, in our DFT code, with steps from PET-MAD (95 atoms): 156 s on 8 vCPUs (AMD EPYC).", "LDA relaxations and responses to fields and strains, for 3 phases, in our DFT code (95 atoms): 962 s on 16 vCPUs (AMD EPYC).", "HSE06 relaxations and responses to fields and strains, for 3 phases, in our DFT code (95 atoms): 567 s on one H200."]}